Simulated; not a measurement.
{"formula": "Ta3Nb2W", "space_group": "Imma", "property": "relaxed structure and formation energy", "method": {"name": "r²SCAN", "program": "dft", "known_error": "On alloys and other crystals with few anions or none in our tests, it missed measured formation enthalpies by 0.05 eV per atom and volumes by 1.5% on average. Its competing phases and elements may have used any of our builds. Put on one zero, their energies agreed within 0.13 meV per atom in nine of ten, but about one magnetic run in fifty ended in another state."}, "notes": ["A learned potential took the relaxation's first steps, and DFT finished it. No distortion of lower symmetry was looked for, except any that an order of spins or orbitals brings, so the crystal may be unstable against one.", "The values with spin–orbit coupling rest on a further run, with no atom moved. All the others leave it out.", "The hull is built from a list of measured and predicted phases of these elements, in the same method. Most of those were relaxed by a learned potential and then loosely by DFT, which in a few left the potential's cell as it was.", "In our tests the cohesive energies of 22 transition metals missed by 0.4 eV per atom on average, and a compound carries its elements' errors in proportion.", "The states at the Fermi level are averaged over about 0.1 eV.", "A label such as Ta1 counts that element's sites, in the structure's order.", "The formation energy is relative to bcc Ta, bcc Nb and bcc W.", "Our list of phases has no other structure of this formula, so none was compared."], "structure": {"cell": {"a": 4.626, "b": 6.565, "c": 13.912}, "sites": [["Ta", "4a", 0, 0, 0], ["Ta", "8h", 0, 0.0076, 0.3313], ["Nb", "4e", 0, 0.25, 0.5014], ["Nb", "4e", 0, 0.25, 0.8326], ["W", "4e", 0, 0.25, 0.1662]], "relaxed_in": "r²SCAN", "before_relaxation": {"source": "a calculated one from the Alexandria database", "space_group": "Imma", "cell": {"a": 4.645, "b": 6.623, "c": 13.913}, "sites": [["Ta", "4a", 0, 0, 0], ["Ta", "8h", 0, 0.0073, 0.3314], ["Nb", "4e", 0, 0.25, 0.5015], ["Nb", "4e", 0, 0.25, 0.8325], ["W", "4e", 0, 0.25, 0.1663]]}}, "values": {"formation_energy_eV_per_atom": -0.025, "energy_above_hull_meV_per_atom": 18, "cohesive_energy_eV_per_atom": 7.48, "band_gap_eV": 0.0, "states_at_fermi_level_per_eV_per_atom": 1.1, "unenhanced_sommerfeld_coefficient_mJ_per_K2_per_mol_of_atoms": 2.6, "density_g_per_cm3": 14.35, "volume_Å3_per_atom": 17.6, "magnetic_order": "none", "formation_energy_with_spin_orbit_eV_per_atom": -0.025, "band_gap_with_spin_orbit_eV": 0.0, "states_at_fermi_level_with_spin_orbit_per_eV_per_atom": 1.13, "dimensions_of_bonding": 3, "is_polar": false, "nearest_neighbours_Å": {"Ta–W": 2.79, "Ta–Nb": 2.84}, "neighbours": {"Ta1": "2 W at 2.84 Å, 6 Nb (4 at 2.84 and 2 at 2.85 Å) and 6 Ta (2 at 3.28 and 4 at 3.30 Å)", "Ta2": "3 W (1 at 2.79 and 2 at 2.81 Å), 5 Nb at 2.84 to 2.88 Å and 6 Ta at 3.18 to 3.38 Å", "Nb1": "8 Ta (4 at 2.84, 2 at 2.85 and 2 at 2.88 Å), 4 Nb (2 at 3.27 and 2 at 3.28 Å) and 2 W at 3.28 Å", "Nb2": "8 Ta (2 at 2.84, 2 at 2.85 and 4 at 2.87 Å), 4 Nb (2 at 3.26 and 2 at 3.27 Å) and 2 W at 3.28 Å", "W": "8 Ta (2 at 2.79, 4 at 2.81 and 2 at 2.84 Å), 4 Nb at 3.28 Å and 2 W at 3.28 Å"}, "lowest_mixture_of_other_formulas": [{"formula": "Ta3W", "space_group": "Immm", "share_of_atoms": 0.667, "formation_energy_eV_per_atom": -0.064, "structure_is_from": "Alexandria"}, {"formula": "Nb", "share_of_atoms": 0.333}], "energy_above_that_mixture_meV_per_atom": 18}, "notes_on_the_results": {"notes": ["The relaxed crystal is itself among the listed phases, one from Alexandria.", "No lower state came from starting with parallel or opposed spins."]}, "run_times": {"relaxation_and_ground_state": ["The learned potential PET-MAD, first guess at the structure, which DFT may not use (12 atoms): 11 s on 4 vCPUs (AMD EPYC).", "r²SCAN single point, 16 runs (12 atoms): from 14 s (160 k-points, light settings) to 34 s (160 k-points, spin-polarised, light settings) on 4 vCPUs (AMD EPYC), summing to 6.6 min.", "r²SCAN single point, 4 runs: from 12 s (12 atoms, 432 k-points) to 25 s (24 atoms, 80 k-points, spin-polarised, light settings) on 16 vCPUs (AMD EPYC), summing to 75 s.", "r²SCAN relaxation, 2 runs (12 atoms): 15 s (200 k-points, 6 steps) and 18 s (432 k-points, 5 steps) on 16 vCPUs (AMD EPYC).", "r²SCAN single point with band energies (12 atoms, 192 k-points, bands at 175 k-points): 14 s on 16 vCPUs (AMD EPYC).", "r²SCAN single point with density of states (12 atoms, 135 k-points, 1,080-point k-mesh for the density of states): 14 s on 16 vCPUs (AMD EPYC).", "r²SCAN+SOC single point with density of states (12 atoms, 135 k-points, 1,080-point k-mesh for the density of states): 43 s on 16 vCPUs (AMD EPYC).", "Together these used 75 vCPU-minutes."]}}